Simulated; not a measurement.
{"formula": "MgZn2Te3", "space_group": "Cc", "property": "point defect", "of": {"defect": "Li on Mg's site"}, "method": {"name": "HSE06 supercell at one k-point, with the atoms held where r²SCAN+rVV10 left them after a search in PBEsol, and corrected for its size", "program": "VASP 6.6.1, with our DFT code for the band gap and the permittivities, and pydefect 0.10.1 for the correction", "known_error": "Only two deep acceptors' levels were checked, which were 0.06 and 0.13 eV deeper than measured."}, "notes": ["Charges from +1 to −1 were calculated, in a supercell of 48 atoms whose images lie 11.6 Å apart. There, at one mean-value k-point, away from Γ, VASP relaxed seven defect structures with PBEsol, and then, with r²SCAN+rVV10, the best at each charge that the defect held. A relaxation stops, often at its first step in the second functional, once it is predicted to gain under 4 meV more in the first or 8 meV in the second, and that gain is counted. One that runs out of steps may have up to 50 meV left. The size correction (after Kumagai and Oba) uses a static permittivity of 9.2 to 9.3 by axis.", "Only the nearest neighbours are listed, so longer bonds may be left out.", "The remaining notes are on the crystal's structure and ground state.", "The gap in r²SCAN+rVV10 is typically 20 to 30% too narrow, by our tests.", "With spin–orbit coupling a gap in r²SCAN+rVV10 is usually too narrow, so it needn't be nearer the real one than the gap without."], "caution": "Some of these results are doubtful; see the notes after them.", "values": {"host_band_gap_eV": 2.59, "stable_charges": [0, -1], "transition_levels": [{"charges": "0/-1", "above_valence_band_eV": 0.08, "below_conduction_band_eV": 2.51, "kind": "shallow acceptor"}]}, "structure": {"cell": {"a": 7.594, "b": 13.187, "c": 7.57, "beta": 109.24}, "sites": [["Mg", "4a", 0, 0.0854, 0], ["Zn", "4a", 0.0005, 0.2537, 0.4993], ["Zn", "4a", 0.0011, 0.417, -0.0005], ["Te", "4a", 0.3681, 0.4094, 0.1139], ["Te", "4a", 0.3702, 0.2424, 0.6284], ["Te", "4a", 0.3875, 0.082, 0.1295]], "relaxed_in": "r²SCAN+rVV10", "starting_structure": "a calculated one from the Alexandria database"}, "ground_state": {"method": "r²SCAN+rVV10", "program": "our DFT code", "energy_above_hull_meV_per_atom": 15, "magnetic_order": "none"}, "notes_on_the_results": {"notes": ["VASP then ran HSE06 on two of the defect's structures and on the perfect cell, with the atoms held. Those are the states that were stable in r²SCAN or might become so, and the hybrid hasn't tested any other charge. The valence-band top is the perfect cell's highest level, moved by r²SCAN's step from its k-point to the true top, and the gap of 2.6 eV is HSE06's by our DFT code. These values leave out spin–orbit coupling, which narrows the ground state's gap by 0.25 eV.", "As the Fermi level rises through the gap, the defect's charge goes from 0 to −1. (0/−1) is shallow: no deeper state of its hole was found, and a hydrogen-like model with a calculated band mass of 0.5 free-electron masses binds it by roughly 0.08 eV. No positive state was found to be stable in the gap.", "Counting from the valence-band top, the study from r²SCAN+rVV10's energies, in the same gap, has (0/−1) shallow, about 0.08 eV from the valence-band top by a hydrogen-like model.", "At a charge of −1, it has 4 Te at 2.68 Å, where Mg had 4 Te at 2.77 Å.", "In HSE06 some of the charge is in a band at a charge of 0, so that state is left out.", "These further numbers aren't settled. A state at a charge of 0 isn't counted, since some of the charge is in a band. If it is counted, then by HSE06's own states, at 0 and −1, (0/−1) lies 0.25 eV above the valence-band top. The energy of so spread a hole depends on the cell. At its one k-point, the perfect crystal's highest filled level lies 0.08 eV below the valence-band top, and the hole gains up to 0.09 eV by exchange with itself.", "A shallow level's depth isn't the hybrid's own, since the model takes its mass and permittivity from the study in r²SCAN. HSE06 often makes so wide a gap too narrow, by a few tenths of an eV or, in the widest, by over 2 eV, so levels may lie further from one edge or both than is given, and one just inside the true gap may be missed."]}, "run_times": {"this_property": ["Our DFT code, r²SCAN single point, 2 runs (12 atoms): 14 s (3×3×3 k-mesh) and 23 s (5×5×5 k-mesh) on 4 vCPUs.", "Our DFT code, r²SCAN single point with band energies, 3 runs (12 atoms): from 13 s (3×3×3 k-mesh, bands at 5 k-points) to 76 s (4×4×4 k-mesh, bands at 4 k-points) on 4 vCPUs, summing to 1.9 min.", "Our DFT code, HSE06 single point with band energies (12 atoms, 3×3×3 k-mesh, bands at 3 k-points): 2.2 min on 16 vCPUs (AMD EPYC).", "Our DFT code, r²SCAN DFPT Γ-point phonons, permittivity and Born charges with their ground state (12 atoms, 36 k-points, 6×6×6 k-mesh for the density and further k-points of its own for the field's response): 9 s on one H100 GPU.", "pydefect, finite-size charge corrections, 7 runs: 2 to 3 s each on 4 vCPUs (AMD EPYC), summing to 16 s.", "Its runs, timed or not, include those on the perfect crystal, and the semilocal search for the defect's structures."]}}